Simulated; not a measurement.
{"formula": "Zr2Ta3Rh", "space_group": "P6_3/mmc", "property": "electric field gradients and quadrupole couplings", "method": {"name": "r²SCAN", "program": "dft", "known_error": "In our tests on 74 crystals, 83 quadrupole couplings of various elements lay typically 10% from the measured ones, and within 25% four times in five, though small ones can be far off."}, "notes": ["The gradients are for atoms at rest. Vzz is the tensor's principal value of largest size. A coupling is the size of eQVzz/h, for the isotope's tabulated quadrupole moment Q (Stone, IAEA, INDC(NDS)-0833, 2021).", "Spin–orbit coupling is left out, which can move the gradients at and beside Ta. In our tests it moved some heavy elements' by next to nothing, and Bi's in Bi₂Se₃ by over half."], "caution": "Some of these results are doubtful; see the notes after them.", "values": {"sites": {"Zr": {"Vzz_1e21_V_per_m2": -4.83, "asymmetry": 0.0, "isotope": "91Zr", "quadrupole_coupling_size_MHz": 20.6, "highest_NQR_line_MHz": 6.17}, "Ta": {"Vzz_1e21_V_per_m2": -7.34, "asymmetry": 0.81, "Vzz_axis": "at right angles to c", "isotope": "181Ta", "quadrupole_coupling_size_MHz": 563, "highest_NQR_line_MHz": 112}, "Rh": {"Vzz_1e21_V_per_m2": 2.26, "asymmetry": 0.0}}}, "structure": {"cell": {"a": 5.578, "c": 8.584}, "sites": [["Zr", "4f", "1/3", "2/3", 0.059], ["Ta", "6h", 0.8312, 0.6624, 0.25], ["Rh", "2a", 0, 0, 0]], "relaxed_in": "r²SCAN", "starting_structure": "a guess, made by putting other elements into another crystal's structure, and relaxing or resizing it with learned potentials"}, "ground_state": {"method": "r²SCAN", "program": "dft", "energy_above_hull_meV_per_atom": 0, "magnetic_order": "none"}, "notes_on_the_results": {"notes": ["At Ta, a coarser mesh of k-points changes the gradient by 5%.", "By Löwdin's projections, Ta's d orbitals hold 4.14 electrons, and dxy + dx²−y² − (dxz + dyz)/2 − dz² is −0.14, with z along the axis of Vzz. These counts move charge from anions to cations, so they compare only between sites with like neighbours, and to about 0.03 electron. A positive imbalance makes Vzz more positive, but uneven p orbitals, which aren't counted, often outweigh it.", "At Zr and Rh, a coarser mesh of k-points may change the gradient by up to a quarter, or by 0.04 × 10²¹ V/m² where it is small.", "Where the asymmetry is near 1, Vzz's sign and axis say little."]}, "run_times": {"this_property": ["r²SCAN single point with electric field gradients (12 atoms, 1,152 k-points): 10 s on 16 vCPUs (AMD EPYC).", "r²SCAN single point with electric field gradients (12 atoms, 486 k-points): 19 s on 4 vCPUs (AMD EPYC).", "r²SCAN single point (12 atoms, 486 k-points): 25 s on 4 vCPUs (AMD EPYC).", "Together these used 5.6 vCPU-minutes."]}}